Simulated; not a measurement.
{"formula": "Ni2Au2In", "space_group": "P4/mbm", "property": "Bader charges", "method": {"name": "r²SCAN, with Bader's analysis of the density", "program": "our DFT code", "known_error": "In our tests on over 100 crystals, our DFT code's and VASP's mean charges of an element differed by 0.01 e in the median, and by about 0.3 e at most, in perchlorates, where our DFT code's match a calculation with all the electrons."}, "notes": ["A Bader charge is not an oxidation state: in a salt it's usually smaller, and in an alloy it also counts how the atoms share the space.", "Our own script averages the atoms' charges, and gives any maximum of the density on a bond between two like atoms of a non-metal or metalloid to those atoms.", "Electrons between the atoms, as in an electride, count as an atom's unless the density has a maximum there.", "The values leave out spin–orbit coupling."], "values": {"mean_charges_e": {"Ni": 0.09, "Au": -0.46, "In": 0.73}, "mean_basin_volumes_Å3": {"Ni": 11.3, "Au": 19.9, "In": 16.0}}, "structure": {"cell": {"a": 6.521, "c": 3.686}, "sites": [["Ni", "4g", 0.1282, 0.6282, 0], ["Au", "4h", 0.3353, 0.8353, 0.5], ["In", "2a", 0, 0, 0]], "relaxed_in": "r²SCAN", "starting_structure": "a calculated one from the Alexandria database"}, "ground_state": {"method": "r²SCAN", "program": "our DFT code", "energy_above_hull_meV_per_atom": 113, "magnetic_order": "none"}, "run_times": {"this_property": ["Our DFT code, r²SCAN single point with Bader charges (10 atoms, 576 k-points): 55 s on 4 vCPUs (Intel Xeon)."]}}